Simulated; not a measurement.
{"formula": "Hf6Zr2N", "space_group": "Fm-3m", "property": "optical response and colour of a metal", "method": {"name": "r²SCAN", "program": "dft", "known_error": "In our tests on 21 metals, its reflectance near 633 nm missed the measured one by 4 percentage points in the median, but by 19 to 28 in copper, TiN and AuAl₂, and in an earlier test by 38 in VN."}, "notes": ["The spectrum is that of independent particles, without local fields or spin–orbit coupling. The free electrons' damping isn't calculated, but taken as 0.1 eV. The transitions between bands are smeared by 0.1 eV, and their lifetimes, which would smooth peaks and dips, are left out.", "A reflectance is a flat surface's at normal incidence, and the colour is that of its mirror reflection in daylight. They and ε are means over polarisations. The film is free-standing and has that mean ε, and the sunlight is AM1.5G. The sphere is far smaller than the wavelength, and a value for a range is a mean over photon energy.", "The lowest plasmon is taken as the first energy at which ε₁ rises through zero with an ε₂ under 2, or under 5 if that zero is sharp. The strongest peak of energy loss can lie far higher. Over 8 eV ε₁ often grazes zero, so the plasmon can be many eV wide, and another zero could have counted. Its energy hasn't been tested against measurement."], "structure": {"cell": {"a": 9.01}, "sites": [["Hf", "24e", 0.2503, 0, 0], ["Zr", "8c", 0.25, 0.25, 0.25], ["N", "4a", 0, 0, 0]], "relaxed_in": "r²SCAN", "starting_structure": "a calculated one from the Alexandria database"}, "values": {"unscreened_plasma_energy_of_free_electrons_eV": 4.34, "lowest_plasmon_eV": 17.11, "interband_onset_eV": null, "reflectance_percent": {"450 nm": 47, "550 nm": 58, "633 nm": 59, "650 nm": 60}, "permittivity_at_633_nm": {"ε1": -5.4, "ε2": 19}, "interband_ε2": {"0.5 eV": 38, "0.75 eV": 31, "1 eV": 46, "1.25 eV": 44, "1.5 eV": 28, "2 eV": 19, "3 eV": 10, "5 eV": 6.9}, "plasmonic_quality_−ε1/ε2_at_633_nm": 0.28, "colour_CIELAB": {"L*": 81, "a*": -3, "b*": 9, "C*": 9}, "sunlight_absorbed_by_an_opaque_piece_percent": 39, "daylight_through_a_10_nm_film_percent": 25, "absorption_of_a_small_sphere_in_water_um2_per_um3": {"400 to 700 nm": 19, "700 to 1350 nm": 4.4}, "mean_interband_ε2_from_800_to_2500_nm": 37}, "ground_state": {"method": "r²SCAN", "program": "dft", "energy_above_hull_meV_per_atom": 97, "magnetic_order": "none"}, "notes_on_the_results": {"notes": ["The mean ε₁ first rises through zero at 0.75 eV, but with an ε₂ of 36 that is too damped to count as a plasmon. The lowest zero that is sharp, or has little loss, is the plasmon at 17.11 eV.", "Up to 8 eV, the mean ε₂ of the transitions between bands has a local peak of 50 at 1.1 eV. It is already over 1 at 0.3 eV, the lowest energy that is looked at, so no onset is given. A clear window, in which it stays under 1 just above the plasmon, is looked for only where the plasmon lies under 5 eV.", "The absorption of a small sphere of it in water has no strong, clear peak between 0.5 and 5 eV, but rises to 70 μm² per μm³ by 5 eV. The sphere's plasmon needs ε₁ near −3.5 and a small ε₂."]}, "run_times": {"this_property": ["r²SCAN single point with independent-particle optics (9 atoms, 7×7×7 k-mesh, 93 empty bands): 14 min on 4 vCPUs (AMD EPYC)."]}}